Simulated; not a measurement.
{"material": "amorphous Ta₅₂Al₄₈ oxide", "nominal_atomic_percent": {"Al": 15.89, "O": 66.89, "Ta": 17.22}, "how_its_cells_were_made": "The learned potential PET-MAD-S 1.6 cooled 6 melts of about 103 atoms (starting temperature 3900 to 4500 K) at 87 to 99 K/ps, with its pressure corrected to DFT's, to 45% of their starting temperature, and then to 300 K in a few ps. VASP, in r²SCAN+rVV10 without spin, then relaxed each glass's atoms and volume at 0 K. Springs kept the hot anions from pairing. So fast a quench leaves more disorder than a real glass has, and the composition may really crystallise or unmix.", "cell": "Number 3 of 6. One cell's values scatter about the glass's.", "atoms_in_the_cell": {"Al": 16, "O": 69, "Ta": 18}, "structure": {"method": "A learned potential's quench, last relaxed in r²SCAN+rVV10 by our DFT code.", "cubic_cell_side_angstrom": 11.068, "positions_angstrom": {"Al": [[0.09, 0.99, 0.38], [6.13, 7.06, 1.8], [8.68, 3.11, 9.63], [6.11, 2.89, 6.46], [9.49, 5.33, 5.52], [8.77, 1.98, 2.83], [3.65, 2.35, 8.09], [2.57, 5.26, 8.65], [5.35, 2.69, 3.57], [7.2, 4.15, 1.88], [1.81, 1.75, 5.78], [10.29, 3.55, 1.2], [5.81, 1.58, 1.03], [0.08, 7.93, 4.68], [3.17, 7.13, 3.19], [3.33, 10.54, 7.03]], "O": [[6.97, 1.78, 2.65], [4.66, 9.5, 6.77], [11.0, 2.71, 10.67], [6.05, 4.31, 3.21], [0.56, 7.66, 8.91], [9.08, 0.54, 7.11], [1.22, 2.16, 4.2], [7.09, 10.14, 5.78], [3.11, 3.72, 1.3], [3.49, 8.81, 2.93], [1.04, 4.39, 8.52], [6.75, 10.6, 8.56], [5.26, 4.35, 5.86], [5.11, 5.12, 10.82], [8.83, 3.73, 2.43], [7.84, 5.33, 5.04], [1.53, 7.26, 4.0], [10.05, 1.72, 1.64], [5.97, 1.79, 5.04], [2.37, 2.33, 9.38], [1.84, 1.36, 0.85], [2.93, 0.49, 5.75], [3.64, 3.19, 3.99], [10.33, 6.32, 4.26], [3.95, 4.11, 8.8], [2.86, 5.77, 6.99], [10.72, 8.26, 6.3], [4.05, 6.13, 4.44], [2.86, 3.0, 6.59], [4.02, 10.72, 0.7], [9.21, 6.85, 9.77], [6.54, 3.14, 0.55], [5.78, 8.38, 9.08], [8.82, 1.45, 4.55], [0.47, 1.82, 6.98], [4.51, 1.67, 2.3], [2.49, 9.77, 10.22], [7.19, 3.87, 9.14], [0.75, 3.68, 2.29], [2.45, 0.39, 3.05], [3.56, 0.51, 8.48], [5.41, 2.37, 7.96], [6.48, 7.21, 3.49], [6.24, 8.47, 0.86], [4.44, 6.61, 1.83], [1.87, 9.65, 7.43], [7.32, 5.83, 1.19], [1.63, 4.75, 4.57], [8.27, 8.65, 7.71], [6.18, 7.19, 6.31], [10.73, 10.38, 0.85], [2.54, 6.0, 10.23], [10.62, 9.11, 3.49], [9.09, 4.23, 10.97], [8.29, 10.56, 2.91], [10.21, 3.76, 5.39], [8.72, 1.31, 9.81], [2.11, 6.14, 2.02], [9.12, 7.84, 1.4], [6.49, 0.17, 0.33], [10.57, 5.57, 1.42], [8.32, 9.58, 10.41], [9.59, 6.01, 7.12], [10.26, 9.76, 8.69], [0.81, 0.47, 9.76], [7.82, 3.02, 6.58], [4.62, 1.9, 10.59], [5.6, 10.56, 3.5], [9.76, 3.07, 8.23]], "Ta": [[3.95, 10.53, 2.56], [9.47, 2.31, 6.31], [2.35, 2.34, 2.71], [8.63, 10.84, 8.74], [6.29, 8.83, 7.31], [9.08, 6.19, 0.37], [1.06, 9.48, 9.03], [9.6, 9.53, 2.04], [0.68, 5.51, 3.11], [6.5, 9.62, 10.5], [6.16, 5.98, 4.84], [9.9, 7.65, 7.89], [2.91, 0.61, 10.4], [7.09, 0.2, 4.38], [3.46, 5.4, 0.65], [5.52, 3.53, 9.84], [0.56, 2.67, 8.83], [3.26, 4.69, 5.55]]}}, "density": {"method": "The volume that VASP's r²SCAN+rVV10 gave after the learned potential's quench.", "known_error": "It was 4% from the measured density (root mean square) in 45 oxide glasses and dense films.", "g_per_cm3": 5.87}, "thermal_conductivity": {"method": "Calculated by the harmonic theory of Allen and Feldman, in r²SCAN+rVV10 without spin, by our plane-wave PAW DFT code. That relaxed the cell's atoms again at its volume, to 0.003 eV/Å, and found its force constants by perturbation theory, at 500 eV and Γ. They were interpolated to 4×4×4 wavevectors, with the long-ranged forces of the Born charges. A mode's diffusivity sums its couplings to the others by the heat flux, and we gave that sum's delta function a Gaussian's standard deviation of 1.2 meV, which is four spacings of the lower half of the modes. The modes have Bose–Einstein statistics, and the structure is frozen at every temperature. Anharmonicity, the long free paths of sound waves, any electrons' heat and a film's interfaces are left out.", "known_error": "It usually reads low, and it failed its check on films. For about 55 bulk oxide glasses at room temperature, it gave a median 0.8 of the measured value, and 0.65 to 1.1 for eight in ten. About a quarter of those were measured as diffusivities, which we multiplied by our own heat capacities. For 19 oxide and nitride films the median was 0.8 too, but that range was 0.5 to 1.6, and it predicted the changes between one laboratory's films no better than assuming none. In–Zn and In–Ga–Zn oxides read 0.45 to 0.75, and no oxide of Hf or Zr could be checked. Other temperatures are nearly unchecked, and the cold values can be much lower still, as Si₃N₄'s was at 100 K.", "at_300_k_w_per_m_k": 0.681, "along_x_y_and_z_at_300_k_w_per_m_k": [0.713, 0.616, 0.715], "by_temperature_w_per_m_k": {"100 K": 0.325, "150 K": 0.455, "200 K": 0.552, "250 K": 0.625, "300 K": 0.681, "400 K": 0.757, "500 K": 0.802, "600 K": 0.831}}, "dielectric_response": {"method": "Perturbation theory in r²SCAN+rVV10 by our DFT code, on a shifted 2×2×2 mesh, with the ions' part from the harmonic modes at Γ. One soft mode can dominate that part in a cell.", "known_error": "These weren't themselves checked against measurements. In 356 oxide cells both constants were a median 2% above those of a method in VASP, whose static constant erred by about 25% against measured oxides. That one was 1.6 to 1.8 times too high for five of nine films with much La or Zr, and only 0.4 to 0.6 of the four highest measured constants, those of Nb₂O₅, SrTa₂O₆, LaLuO₃ and a bismuth borate.", "electronic_dielectric_constant": 3.5, "static_dielectric_constant": 11.2, "mean_born_charges_e": {"Al": 3.06, "O": -2.14, "Ta": 5.48}}, "run_times": ["r²SCAN+rVV10 relaxation, perturbation theory with a field and Allen–Feldman sums in our DFT code (103 atoms): 471 s on 16 vCPUs (AMD EPYC)."]}